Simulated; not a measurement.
{"formula": "ZrTi2Ni2Pd2As4", "space_group": "Pm", "property": "plasma frequency and Fermi velocity", "method": {"name": "r²SCAN", "program": "The DFT code and BoltzTraP2 26.3.1", "known_error": "In our tests on 28 metals, its plasma frequencies missed the measured ones by 13% in the median and were mostly too high, most of all in the magnets Fe and FeSn, at 1.7 and 2.6 times the measured."}, "notes": ["BoltzTraP2 interpolated the bands from 819 irreducible k-points. The sums over the Fermi surface are at 300 K, without spin–orbit coupling. The plasma frequency is Drude's, unscreened. All electrons are taken to have one mean free path λ, which isn't calculated. Correlations that make electrons heavier are left out."], "caution": "Some of these results are doubtful; see the notes after them.", "structure": {"cell": {"a": 6.393, "b": 3.749, "c": 7.441, "beta": 91.83}, "sites": [["Zr", "1a", 0, 0, 0], ["Ti", "1a", 0.5002, 0, 0.1235], ["Ti", "1b", 0.9282, 0.5, 0.6241], ["Ni", "1b", 0.3156, 0.5, 0.8728], ["Ni", "1b", 0.8309, 0.5, 0.255], ["Pd", "1a", 0.0988, 0, 0.3784], ["Pd", "1a", 0.6101, 0, 0.7338], ["As", "1a", 0.2159, 0, 0.6952], ["As", "1a", 0.7002, 0, 0.4168], ["As", "1b", 0.2364, 0.5, 0.1886], ["As", "1b", 0.6982, 0.5, 0.9472]], "relaxed_in": "r²SCAN", "starting_structure": "a calculated one from the Open Quantum Materials Database"}, "values": {"plasma_frequency_eV": 1.01, "rms_fermi_velocity_1e5_m_per_s": 2.2, "resistivity_times_mean_free_path_1e-16_ohm_m2": 111, "lowest_plasma_frequency_eV": 0.81, "highest_plasma_frequency_eV": 1.1, "resistivity_times_mean_free_path_along_best_axis_1e-16_ohm_m2": 90.5, "resistivity_times_mean_free_path_along_worst_axis_1e-16_ohm_m2": 172}, "ground_state": {"method": "r²SCAN", "program": "dft", "energy_above_hull_meV_per_atom": 40, "magnetic_order": "none"}, "notes_on_the_results": {"notes": ["The plasma frequency is 1.10 eV at 20° from the normal to the bc plane, 1.09 along b and 0.81 at 20° from [10−1], with a root mean square of 1.01. On their own k-mesh, these sums have 0.13 states per eV and atom at the Fermi level.", "The resistivity times λ is 90.5 × 10⁻¹⁶ Ω m² along b, 98.3 at 18° from the normal to the bc plane and 172 at 18° from c, with a harmonic mean of 111.", "In this method it has few carriers, whose number rests on a slight overlap of the bands, so these figures are only rough."]}, "run_times": {"this_property": ["r²SCAN single point with band energies, 5 runs (11 atoms, 240 k-points): from 24 s (bands at 124 k-points) to 60 s (bands at 819 k-points) on 16 vCPUs (Intel Xeon), summing to 3.8 min.", "BoltzTraP2, band interpolation and Boltzmann transport, 3 runs (11 atoms, 4 bands): from 2 s (124 irreducible k-points) to 5 s (819 irreducible k-points) on 4 vCPUs (AMD EPYC), summing to 9 s.", "Together these used 61 vCPU-minutes."]}}